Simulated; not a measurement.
{"material": "A free film of polar orthorhombic (Pca2₁) HfO2 with (100) faces, 6 layers of cations thick, in a 1×2 cell, at its crystal's own lattice, bare, doped with 1 × (2 In for Hf and 1 O vacancy) in the cell", "series": ["A free film of polar orthorhombic (Pca2₁) HfO2 with (100) faces, 6 layers of cations thick, in a 1×2 cell, at its crystal's own lattice, bare, doped with 1 × (a dopant's neutral group) in the cell. What changes is the dopant.", "A free film of HfO2, 6 layers of cations thick, with 4 in each, at its crystal's own lattice, doped with 1 × (2 In for Hf and 1 O vacancy) in the cell. What changes is the phase and its face.", "A free film of a compound in the phase polar orthorhombic (Pca2₁) with (100) faces, 6 layers of cations thick, in a 1×2 cell, at its crystal's own lattice, bare, doped with 1 × (2 In for the host's cation and 1 O vacancy) in the cell. What changes is the compound."], "method": "Plane-wave PAW DFT in VASP 6.6.1, with static nuclei and a 600 eV cutoff, on a neutral periodic film of Hf22In2O47 with 14 Å of vacuum and a dipole correction. It was cut from the crystal's r²SCAN+rVV10 structure (indexed on a cell of 5.225, 5.015 and 5.038 Å at 90.0°, 90.0° and 90.0°), with a face of 5.015 × 10.076 Å at 90.0°. Energies are on a 2×1 k-mesh that is shifted off Γ. Levels are on a 2×1 one with Γ, which can miss a band's edge, and so are HSE06's energies, as differences from r²SCAN+rVV10's. One-shot HSE06 is HSE06's energy and levels on r²SCAN+rVV10's orbitals, without self-consistency. There is no vibrational energy, substrate or electrode. The cell has 24 cation sites, 4 in each layer, so the dopants aren't dilute. At each depth the learned potential PET-MAD, with an electrostatic term of ours, searched their sites and surroundings, from the undoped film's r²SCAN+rVV10 structure. The dopants stay in the named layers of cations, or for an anion beside them, and anything that only balances their charge may lie about a layer further. The middle is only 2 layers under a face's, so it isn't the bulk. It is both central layers, which dopants may share, so the sign of the vacuum's step there can depend on which the search took. r²SCAN+rVV10 relaxed the lowest few, with every atom free and steps from PET-MAD, and the other functionals' values are single points on the lowest that keeps the phase, or failing that the lowest. For the solution energy the undoped film takes up 2 cations of bixbyite In2O3 and gives off 2 cations of monoclinic HfO2. By our own mark, a doped film keeps its phase if the bonds of the half of its cations that lie furthest from the dopants are, as vectors, within 0.16 Å of the undoped film's on average.", "known_errors": ["r²SCAN+rVV10's segregation energies, against 4 estimated from annealed surfaces (Y in ZrO2 and Al2O3, Ca in MgO and Mg in Al2O3): 143% off on average (our mark is 50%), and 3 are too large in size; 4 of 4 have the right sign. This missed our marks. Their trends across dopants, and the solution energies, are unchecked.", "The crystals' ionisation energies in HSE06, one-shot or self-consistent, against 9 from photoemission on oxides and GaN: 7% off on average (our mark is 10%), and 3 are too large in size; the changes between them are 71% off (mark 50%), and 24 of 27 go the right way. This missed our marks.", "A search with twice the effort, from another seed, found a lower form, by over 0.05 eV a cell, in 3 of 35 of the dopants' depths that keep their phase. The largest gain was 1.05 eV a cell, or 70% of their mean solution energy.", "In PBEsol, Quantum ESPRESSO's energies for each area differ from VASP's by 1.1% on average, in 82 of our bare films.", "On average over the 348 of our bare HfO2 films that had both, one-shot HSE06 differs from self-consistent HSE06 by 0.3% in the energy for each area, +0.05 eV (+0.6%) in the ionisation energy and +0.13 eV (+2.5%) in the gap.", "Another code, our DFT code, with its own PAW files, puts the polar, antipolar and tetragonal crystals' r²SCAN+rVV10 energies over the monoclinic's within 2.1 meV per cation of VASP's, and within 3.5%.", "A dopant's own empty level may be further off. One-shot gaps are wider than self-consistent ones by 10% in TiO2, 32% in CeO2, and within 5% of them in our other compounds that had both.", "A doped film often has several nearly tied forms, and which is lowest can change the vacuum's step by 1 eV, or as much as its whole size."], "doubts": ["Some of these results are doubtful; see the notes after them."], "thickness_at_the_crystal's_density_nm": 1.57, "segregation_energy_eV_per_In": {"about": "The film's energy with the dopants there, over that with them in its middle.", "in the top layer": {"r²SCAN+rVV10": -0.715, "r²SCAN": -0.662, "PBEsol": -0.695, "LDA": -0.795, "one-shot HSE06": -0.677, "methods_agree_on_the_sign": "yes"}, "in the second layer": {"r²SCAN+rVV10": -0.167, "r²SCAN": -0.139, "PBEsol": -0.15, "LDA": -0.177, "one-shot HSE06": -0.12, "methods_agree_on_the_sign": "yes"}}, "about_the_edges": "Against the vacuum beside each face. The film's own edges are its last filled and first empty levels, wherever in the film they lie.", "the_undoped_film's_own_edges_eV": {"r²SCAN+rVV10": {"top": {"ionisation_energy": 7.66, "electron_affinity": 3.38}, "bottom": {"ionisation_energy": 7.66, "electron_affinity": 3.38}, "gap": 4.29}, "one-shot HSE06": {"top": {"ionisation_energy": 8.44, "electron_affinity": 2.91}, "bottom": {"ionisation_energy": 8.43, "electron_affinity": 2.9}, "gap": 5.53}}, "about_the_sites": "Coordinations are Hoppe's effective ones, with their weighted bond lengths, and charges are Bader's. A vacancy's place is the undoped film's O site that is left over when the others are paired with the doped film's anions. Those often move so that two or more sites share the vacancy, and another of them, a few Å away, could then as well have been given.", "with_the_dopants": {"in the top layer": {"search": "PET-MAD relaxed 810 starts, of which 37 left the phase, and r²SCAN+rVV10 relaxed 4. Of PET-MAD's starts, 14 came from the forms that like dopants or hosts take. The others ended -0.25 (out of the phase), +0.05 and +0.18 eV from this one.", "r²SCAN+rVV10_change_in_the_bonds_far_from_them_A": 0.01, "that_change_in_each_layer_from_the_top_A": [0.51, 0.15, 0.03, 0.01, 0.01, 0.0], "solution_energy_eV_per_In": {"r²SCAN+rVV10": 0.173, "r²SCAN": 0.207, "PBEsol": 0.135, "LDA": 0.023, "one-shot HSE06": 0.165, "methods_agree_on_the_sign": "too close to tell"}, "change_from_the_undoped_film_in_the_top's_vacuum_over_the_bottom's_eV": {"r²SCAN+rVV10": -0.15, "r²SCAN": -0.15, "PBEsol": -0.13, "LDA": -0.12}, "the_film's_own_edges_eV": {"r²SCAN+rVV10": {"top": {"ionisation_energy": 7.53, "electron_affinity": 4.59}, "bottom": {"ionisation_energy": 7.67, "electron_affinity": 4.73}, "gap": 2.94}, "one-shot HSE06": {"top": {"ionisation_energy": 8.3, "electron_affinity": 4.26}, "bottom": {"ionisation_energy": 8.44, "electron_affinity": 4.4}, "gap": 4.04}}, "r²SCAN+rVV10_sites": [{"what": "In", "depth_under_the_top_layer_A": 0.13, "coordination": 4.5, "bond_A": 2.089, "bader_charge_e": 1.9}, {"what": "In", "depth_under_the_top_layer_A": -0.01, "distances_to_those_before_A": [3.61], "coordination": 3.9, "bond_A": 2.042, "bader_charge_e": 1.86}, {"what": "O vacancy", "depth_under_the_top_layer_A": -1.1, "distances_to_those_before_A": [2.58, 2.43]}]}, "in the second layer": {"search": "PET-MAD relaxed 808 starts, of which 96 left the phase, and r²SCAN+rVV10 relaxed 4. Of PET-MAD's starts, 12 came from the forms that like dopants or hosts take. The others ended +0.06 (out of the phase), +0.40 and +0.40 eV from this one.", "r²SCAN+rVV10_change_in_the_bonds_far_from_them_A": 0.02, "that_change_in_each_layer_from_the_top_A": [0.41, 0.32, 0.07, 0.03, 0.01, 0.01], "solution_energy_eV_per_In": {"r²SCAN+rVV10": 0.72, "r²SCAN": 0.73, "PBEsol": 0.68, "LDA": 0.642, "one-shot HSE06": 0.722, "methods_agree_on_the_sign": "yes"}, "change_from_the_undoped_film_in_the_top's_vacuum_over_the_bottom's_eV": {"r²SCAN+rVV10": -0.38, "r²SCAN": -0.38, "PBEsol": -0.34, "LDA": -0.33}, "the_film's_own_edges_eV": {"r²SCAN+rVV10": {"top": {"ionisation_energy": 7.31, "electron_affinity": 3.97}, "bottom": {"ionisation_energy": 7.67, "electron_affinity": 4.34}, "gap": 3.33}, "one-shot HSE06": {"top": {"ionisation_energy": 8.08, "electron_affinity": 3.65}, "bottom": {"ionisation_energy": 8.44, "electron_affinity": 4.02}, "gap": 4.43}}, "r²SCAN+rVV10_sites": [{"what": "In", "depth_under_the_top_layer_A": 2.57, "coordination": 5.5, "bond_A": 2.135, "bader_charge_e": 1.98}, {"what": "In", "depth_under_the_top_layer_A": 2.76, "distances_to_those_before_A": [3.64], "coordination": 5.6, "bond_A": 2.161, "bader_charge_e": 1.95}, {"what": "O vacancy", "depth_under_the_top_layer_A": 1.5, "distances_to_those_before_A": [2.26, 2.09]}]}, "in the middle": {"search": "PET-MAD relaxed 818 starts, of which 309 left the phase, and r²SCAN+rVV10 relaxed 4. Of PET-MAD's starts, 13 came from the forms that like dopants or hosts take. The others ended -0.07 (out of the phase), +0.23 and +0.27 eV from this one.", "r²SCAN+rVV10_change_in_the_bonds_far_from_them_A": 0.13, "that_change_in_each_layer_from_the_top_A": [0.02, 0.03, 0.07, 0.33, 0.4, 0.36], "solution_energy_eV_per_In": {"r²SCAN+rVV10": 0.887, "r²SCAN": 0.869, "PBEsol": 0.829, "LDA": 0.818, "one-shot HSE06": 0.842, "methods_agree_on_the_sign": "yes"}, "change_from_the_undoped_film_in_the_top's_vacuum_over_the_bottom's_eV": {"r²SCAN+rVV10": 0.38, "r²SCAN": 0.38, "PBEsol": 0.33, "LDA": 0.33}, "the_film's_own_edges_eV": {"r²SCAN+rVV10": {"top": {"ionisation_energy": 7.67, "electron_affinity": 4.22}, "bottom": {"ionisation_energy": 7.29, "electron_affinity": 3.84}, "gap": 3.45}, "one-shot HSE06": {"top": {"ionisation_energy": 8.44, "electron_affinity": 3.87}, "bottom": {"ionisation_energy": 8.07, "electron_affinity": 3.49}, "gap": 4.58}}, "r²SCAN+rVV10_sites": [{"what": "In", "depth_under_the_top_layer_A": 7.9, "coordination": 5.5, "bond_A": 2.136, "bader_charge_e": 1.98}, {"what": "In", "depth_under_the_top_layer_A": 7.72, "distances_to_those_before_A": [3.63], "coordination": 5.7, "bond_A": 2.158, "bader_charge_e": 1.95}, {"what": "O vacancy", "depth_under_the_top_layer_A": 9.04, "distances_to_those_before_A": [2.29, 2.18]}]}}, "r²SCAN+rVV10_structure_with_the_dopants_in_the_top_layer": {"cell_A": [[5.015, 0.0, 0.0], [0.0, 10.076, 0.0], [0.0, 0.0, 29.3]], "fractional_positions": {"O": "0.0896 0.7564 0.7607; 0.5005 0.5021 0.7599; 0.9837 0.2825 0.7580; 0.8695 0.0385 0.7052; 0.9602 0.5319 0.6970; 0.5162 0.7493 0.6878; 0.4892 0.2597 0.6859; 0.4132 0.0092 0.6736; 0.4778 0.5029 0.6692; 0.9709 0.2752 0.6615; 0.0034 0.7694 0.6612; 0.0410 0.0373 0.6089; 0.0650 0.5380 0.6068; 0.5372 0.2446 0.5951; 0.5465 0.7466 0.5944; 0.5305 0.9959 0.5847; 0.5400 0.4955 0.5826; 0.0657 0.2940 0.5693; 0.0682 0.7927 0.5691; 0.9351 0.0458 0.5194; 0.9409 0.5438 0.5185; 0.4637 0.2439 0.5046; 0.4698 0.7449 0.5042; 0.4653 0.9943 0.4950; 0.4690 0.4944 0.4938; 0.9391 0.7952 0.4798; 0.9363 0.2943 0.4792; 0.0635 0.0439 0.4298; 0.0646 0.5438 0.4293; 0.5352 0.2447 0.4153; 0.5365 0.7449 0.4152; 0.5330 0.9940 0.4035; 0.5332 0.4941 0.4030; 0.0623 0.7915 0.3904; 0.0619 0.2916 0.3902; 0.9501 0.0352 0.3387; 0.9514 0.5347 0.3383; 0.4759 0.2433 0.3276; 0.4771 0.7433 0.3275; 0.4801 0.9918 0.3092; 0.4811 0.4918 0.3088; 0.9576 0.7770 0.3011; 0.9564 0.2771 0.3009; 0.0062 0.0064 0.2459; 0.0068 0.5066 0.2456; 0.4947 0.2391 0.2393; 0.4958 0.7397 0.2393", "Hf": "0.2786 0.6220 0.7240; 0.7330 0.3864 0.7222; 0.7177 0.1165 0.6421; 0.7496 0.6203 0.6377; 0.2773 0.8743 0.6281; 0.2715 0.3713 0.6281; 0.2609 0.1198 0.5505; 0.2688 0.6190 0.5490; 0.7397 0.8704 0.5390; 0.7376 0.3688 0.5383; 0.7337 0.1193 0.4601; 0.7375 0.6201 0.4598; 0.2684 0.8693 0.4492; 0.2665 0.3689 0.4490; 0.2624 0.1206 0.3700; 0.2630 0.6206 0.3697; 0.7390 0.8687 0.3594; 0.7387 0.3688 0.3592; 0.7418 0.1230 0.2773; 0.7429 0.6232 0.2771; 0.2591 0.8664 0.2712; 0.2586 0.3664 0.2711", "In": "0.8199 0.8477 0.7215; 0.1895 0.1552 0.7169"}}, "notes_on_the_results": {"doubts": ["The film with the dopants in the top layer is only metastable. Another, in which the bonds far from them change by 0.37 Å, lies 0.25 eV a cell lower in r²SCAN+rVV10. No barrier towards the lower film was calculated, so this one may only rest on a shoulder on the way there.", "The film with the dopants in the middle is only metastable. Another, in which the bonds far from them change by 0.33 Å, lies 0.07 eV a cell lower in r²SCAN+rVV10. No barrier towards the lower film was calculated, so this one may only rest on a shoulder on the way there.", "With the dopants in the middle, the bonds of a face's layer change by 0.36 Å, though the film passes our mark, so the values that count from it include that rearrangement.", "The undoped film may have such a lower form too, whether or not its own record has found one, so this doesn't show that the dopants cause it."]}, "run_times": ["a crystal's r²SCAN+rVV10 relaxation in VASP, with steps from PET-MAD (12 atoms): 430 s on 8 vCPUs (AMD EPYC).", "a search of the faces with the learned potential PET-MAD, 4 runs (36 to 72 atoms): 100 to 260 s each on 16 vCPUs (AMD EPYC, Intel Xeon).", "a film's r²SCAN+rVV10 relaxation in VASP, with steps from PET-MAD, 19 runs (36 to 72 atoms): 788 to 2,555 s each on 16 vCPUs (AMD EPYC, Intel Xeon).", "a search of the dopants' sites with the learned potential PET-MAD, 12 runs (71 atoms): 255 to 649 s each on 32 vCPUs (AMD EPYC, Intel Xeon).", "a search of the dopants' sites with the learned potential PET-MAD, 8 runs (71 atoms): 21 to 134 s each on 8 vCPUs (AMD EPYC, Intel Xeon).", "a film's single points in VASP, in r²SCAN+rVV10, r²SCAN, PBEsol and the LDA, with Bader's charges by critic2, 4 runs (71 to 72 atoms): 1,586 to 2,466 s each on 16 vCPUs (AMD EPYC, Intel Xeon).", "a film's one-shot HSE06 single point in VASP, after one in r²SCAN+rVV10, 4 runs (71 to 72 atoms): 925 to 1,935 s each on 16 vCPUs (AMD EPYC, Intel Xeon).", "a crystal's single points in VASP, in r²SCAN+rVV10, r²SCAN, PBEsol and the LDA, with Bader's charges by critic2 (24 atoms): 468 s on 8 vCPUs (AMD EPYC).", "a crystal's one-shot HSE06 single point in VASP, after one in r²SCAN+rVV10, 2 runs (12 to 24 atoms): 135 to 284 s each on 8 vCPUs (AMD EPYC).", "a crystal's r²SCAN+rVV10 relaxation in VASP, with steps from PET-MAD (40 atoms): 2,114 s on 32 vCPUs (Intel Xeon).", "a crystal's single points in VASP, in r²SCAN+rVV10, r²SCAN, PBEsol and the LDA, with Bader's charges by critic2 (40 atoms): 1,266 s on 32 vCPUs (AMD EPYC).", "a crystal's one-shot HSE06 single point in VASP, after one in r²SCAN+rVV10 (40 atoms): 1,296 s on 16 vCPUs (AMD EPYC).", "a crystal's r²SCAN+rVV10 relaxation in VASP, with steps from PET-MAD (12 atoms): 473 s on 16 vCPUs (AMD EPYC).", "a crystal's single points in VASP, in r²SCAN+rVV10, r²SCAN, PBEsol and the LDA, with Bader's charges by critic2 (12 atoms): 176 s on 16 vCPUs (AMD EPYC)."]}